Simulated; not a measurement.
{"series": "A film of wurtzite Al₀.₈₆B₀.₁₄N (0001), 8 cation planes thick, at the polar bulk's lattice, between two like electrodes", "what_changes": "both electrodes", "about": "These values are gathered from the members' own records, and the series may have further members that aren't given here. A pair of members is compared in the methods that have both. The methods disagree on it if two put it in opposite orders, each by more than any stated margin, and it's otherwise too close to tell if one is within that margin. Signs are counted likewise. A percentage is null where the mean size is within the margin. Agreement between methods doesn't show that they're right.", "quantities": [{"quantity": "the electron barrier at the top electrode, with the polarisation pointing towards it, with HSE06's band edges, in eV", "methods_and_checks": ["Each is a shorted, periodic stack at 0 K, relaxed in r²SCAN+rVV10 in VASP from one domain, with interfaces that the learned potential PET-MAD proposed. The other methods are single points on that structure. The electrodes are strained onto the film, by amounts and in cells that can differ between members. An alloy is one ordered arrangement. A stack with an electrode of pure Fe, Co or Ni has collinear spin, and any other has no spin, even if it's magnetic. A barrier is the distance from the Fermi level to the film's band edge, extrapolated to its outermost cations along the straight line of the electrostatic potential at its middle's atoms, whose slope is the field. In a polar (001) fluorite that line is fitted with a tail from each face, which falls to 31% a plane, so its field is the one that the middle would have without the faces' distortions. The values with HSE06's edges are r²SCAN+rVV10's, moved by HSE06's shift of the edge in the film's bulk, so for one bulk their changes are r²SCAN+rVV10's own. These ideal interfaces miss our marks against measured ones, which are rough, oxidised and full of defects. Our 52 barriers with HSE06's edges are a mean of 0.6 eV (28%) off, counting three that we couldn't calculate as wholly wrong, and their changes between electrodes 0.47 eV (94%), with 71% of signs right. In GaN the Fermi level always came out too near the valence band, by up to 1.2 eV. In our own tests, HSE06 in the whole stack differed from its edges alone by a mean of 0.15 eV, and by up to 0.7 (25%). An electrode twice as thick moved two stacks' barriers by up to 0.07 eV (3%), and Quantum ESPRESSO matched VASP's PBEsol barriers to a mean of 0.01 eV (under 1%). Faces of nearly the same energy can have very different barriers, and the search can miss a lower one. Between HfO₂, Hf₀.₅Zr₀.₅O₂ and ZrO₂ on one electrode, beyond the usual shift between those films, 30% of the barriers differed by over 0.25 eV (14% of their mean), and the worst by 2.5 eV, which can reverse the change on switching. So such a difference may come from the face that was found, and not from the film or electrode."], "members": [{"member": "Al(111)", "note": "Its cell has 56 Å², with an electrode strained by up to 5%. It has doubts on a distorted electrode.", "HSE06's edges on r²SCAN+rVV10's line-up": 2.84}, {"member": "Cu(111)", "note": "Its cell has 56 Å², with an electrode strained by up to 6%.", "HSE06's edges on r²SCAN+rVV10's line-up": 3.21}, {"member": "Ir(111)", "note": "Its cell has 56 Å², with an electrode strained by up to 2%.", "HSE06's edges on r²SCAN+rVV10's line-up": 2.98}, {"member": "Mo(111)", "note": "Its cell has 56 Å², with an electrode strained by up to 4%. The film is reconstructed at the face that the polarisation points towards, which can move a barrier by several tenths of an eV.", "HSE06's edges on r²SCAN+rVV10's line-up": 2.5}, {"member": "Mo-ended MoN(0001)", "note": "Its cell has 56 Å², with an electrode strained by up to 6%. The film is reconstructed at the face that the polarisation points towards, which can move a barrier by several tenths of an eV. ", "HSE06's edges on r²SCAN+rVV10's line-up": 2.67}, {"member": "MoSi₂(110)", "note": "Its cell has 56 Å², with an electrode strained by up to 3%. It has doubts on a distorted electrode.", "HSE06's edges on r²SCAN+rVV10's line-up": 2.64}, {"member": "N-ended MoN(0001)", "note": "Its cell has 56 Å², with an electrode strained by up to 6%. It has doubts on a distorted electrode and spin.", "HSE06's edges on r²SCAN+rVV10's line-up": 3.02}, {"member": "N-ended TaN(111)", "note": "Its cell has 56 Å², with an electrode strained by up to 2%. It has doubts on a distorted electrode. ", "HSE06's edges on r²SCAN+rVV10's line-up": 4.09}, {"member": "N-ended TiN(111)", "note": "Its cell has 56 Å², with an electrode strained by up to 2%. It has doubts on a distorted electrode. ", "HSE06's edges on r²SCAN+rVV10's line-up": 3.71}, {"member": "N-ended VN(111)", "note": "Its cell has 56 Å², with an electrode strained by up to 5%. It has doubts on a distorted electrode and spin. ", "HSE06's edges on r²SCAN+rVV10's line-up": 3.71}, {"member": "N-ended WN(0001)", "note": "Its cell has 56 Å², with an electrode strained by up to 6%. It has doubts on a distorted electrode.", "HSE06's edges on r²SCAN+rVV10's line-up": 4.89}, {"member": "Nb-ended NbN(111)", "note": "Its cell has 56 Å², with an electrode strained by up to 3%. The film is reconstructed at the face that the polarisation points towards, which can move a barrier by several tenths of an eV. It has doubts on a distorted electrode. ", "HSE06's edges on r²SCAN+rVV10's line-up": 2.58}, {"member": "Pt(111)", "note": "Its cell has 56 Å², with an electrode strained by up to 4%. It has doubts on a distorted electrode.", "HSE06's edges on r²SCAN+rVV10's line-up": 3.91}, {"member": "Rh(111)", "note": "Its cell has 56 Å², with an electrode strained by up to 0%.", "HSE06's edges on r²SCAN+rVV10's line-up": 2.94}, {"member": "Ru(0001)", "note": "Its cell has 56 Å², with an electrode strained by up to 1%. ", "HSE06's edges on r²SCAN+rVV10's line-up": 3.68}, {"member": "Si-ended CoSi₂(111)", "note": "Its cell has 56 Å², with an electrode strained by up to 7%. It has doubts on a distorted electrode.", "HSE06's edges on r²SCAN+rVV10's line-up": 3.14}, {"member": "Si-ended NiSi₂(111)", "note": "Its cell has 56 Å², with an electrode strained by up to 6%. It has doubts on a distorted electrode.", "HSE06's edges on r²SCAN+rVV10's line-up": 2.94}, {"member": "Ta(111)", "note": "Its cell has 56 Å², with an electrode strained by up to 1%. It has doubts on a distorted electrode. ", "HSE06's edges on r²SCAN+rVV10's line-up": 2.04}, {"member": "Ta-ended TaN(111)", "note": "Its cell has 56 Å², with an electrode strained by up to 2%. The film is reconstructed at the face that the polarisation points towards, which can move a barrier by several tenths of an eV. ", "HSE06's edges on r²SCAN+rVV10's line-up": 2.39}, {"member": "Ti-ended TiN(111)", "note": "Its cell has 56 Å², with an electrode strained by up to 2%. The film is reconstructed at the face that the polarisation points towards, which can move a barrier by several tenths of an eV. ", "HSE06's edges on r²SCAN+rVV10's line-up": 2.42}, {"member": "V-ended VN(111)", "note": "Its cell has 56 Å², with an electrode strained by up to 5%. The film is reconstructed at the face that the polarisation points towards, which can move a barrier by several tenths of an eV. It has doubts on spin. ", "HSE06's edges on r²SCAN+rVV10's line-up": 2.56}, {"member": "W(111)", "note": "Its cell has 56 Å², with an electrode strained by up to 4%. The film is reconstructed at the face that the polarisation points towards, which can move a barrier by several tenths of an eV.", "HSE06's edges on r²SCAN+rVV10's line-up": 2.4}, {"member": "W-ended WN(0001)", "note": "Its cell has 56 Å², with an electrode strained by up to 6%. ", "HSE06's edges on r²SCAN+rVV10's line-up": 2.63}, {"member": "WSi₂(110)", "note": "Its cell has 56 Å², with an electrode strained by up to 3%. ", "HSE06's edges on r²SCAN+rVV10's line-up": 2.67}]}, {"quantity": "the electron barrier at the top electrode, with the polarisation pointing towards it, in eV", "methods_and_checks": ["Each is a shorted, periodic stack at 0 K, relaxed in r²SCAN+rVV10 in VASP from one domain, with interfaces that the learned potential PET-MAD proposed. The other methods are single points on that structure. The electrodes are strained onto the film, by amounts and in cells that can differ between members. An alloy is one ordered arrangement. A stack with an electrode of pure Fe, Co or Ni has collinear spin, and any other has no spin, even if it's magnetic. A barrier is the distance from the Fermi level to the film's band edge, extrapolated to its outermost cations along the straight line of the electrostatic potential at its middle's atoms, whose slope is the field. In a polar (001) fluorite that line is fitted with a tail from each face, which falls to 31% a plane, so its field is the one that the middle would have without the faces' distortions. These ideal interfaces miss our marks against measured ones, which are rough, oxidised and full of defects. Our 52 barriers with HSE06's edges are a mean of 0.6 eV (28%) off, counting three that we couldn't calculate as wholly wrong, and their changes between electrodes 0.47 eV (94%), with 71% of signs right. In GaN the Fermi level always came out too near the valence band, by up to 1.2 eV. In our own tests, HSE06 in the whole stack differed from its edges alone by a mean of 0.15 eV, and by up to 0.7 (25%). An electrode twice as thick moved two stacks' barriers by up to 0.07 eV (3%), and Quantum ESPRESSO matched VASP's PBEsol barriers to a mean of 0.01 eV (under 1%). Faces of nearly the same energy can have very different barriers, and the search can miss a lower one. Between HfO₂, Hf₀.₅Zr₀.₅O₂ and ZrO₂ on one electrode, beyond the usual shift between those films, 30% of the barriers differed by over 0.25 eV (14% of their mean), and the worst by 2.5 eV, which can reverse the change on switching. So such a difference may come from the face that was found, and not from the film or electrode."], "members": [{"member": "Al(111)", "note": "Its cell has 56 Å², with an electrode strained by up to 5%. It has doubts on a distorted electrode.", "r²SCAN+rVV10": 2.72, "PBEsol": 2.28, "LDA": 2.35, "RPBE": 2.37, "TASK": 3.46}, {"member": "Cu(111)", "note": "Its cell has 56 Å², with an electrode strained by up to 6%.", "r²SCAN+rVV10": 3.09, "PBEsol": 2.63, "LDA": 2.71, "RPBE": 2.69}, {"member": "Ir(111)", "note": "Its cell has 56 Å², with an electrode strained by up to 2%.", "r²SCAN+rVV10": 2.87, "PBEsol": 2.44, "LDA": 2.5, "RPBE": 2.49, "TASK": 3.66}, {"member": "Mo(111)", "note": "Its cell has 56 Å², with an electrode strained by up to 4%. The film is reconstructed at the face that the polarisation points towards, which can move a barrier by several tenths of an eV.", "r²SCAN+rVV10": 2.38, "PBEsol": 2.01, "LDA": 2.08, "RPBE": 2.07, "TASK": 3.08}, {"member": "Mo-ended MoN(0001)", "note": "Its cell has 56 Å², with an electrode strained by up to 6%. The film is reconstructed at the face that the polarisation points towards, which can move a barrier by several tenths of an eV. ", "r²SCAN+rVV10": 2.55, "PBEsol": 2.15, "LDA": 2.22, "RPBE": 2.22, "TASK": 3.25}, {"member": "MoSi₂(110)", "note": "Its cell has 56 Å², with an electrode strained by up to 3%. It has doubts on a distorted electrode.", "r²SCAN+rVV10": 2.52, "PBEsol": 2.1, "LDA": 2.16, "RPBE": 2.18, "TASK": 3.25}, {"member": "N-ended MoN(0001)", "note": "Its cell has 56 Å², with an electrode strained by up to 6%. It has doubts on a distorted electrode and spin.", "r²SCAN+rVV10": 2.91, "PBEsol": 2.44, "LDA": 2.55, "RPBE": 2.5, "TASK": 3.79}, {"member": "N-ended TaN(111)", "note": "Its cell has 56 Å², with an electrode strained by up to 2%. It has doubts on a distorted electrode. ", "r²SCAN+rVV10": 3.97, "PBEsol": 3.44, "LDA": 3.56, "RPBE": 3.5, "TASK": 4.88}, {"member": "N-ended TiN(111)", "note": "Its cell has 56 Å², with an electrode strained by up to 2%. It has doubts on a distorted electrode. ", "r²SCAN+rVV10": 3.59, "PBEsol": 3.14, "LDA": 3.26, "RPBE": 3.19, "TASK": 4.43}, {"member": "N-ended VN(111)", "note": "Its cell has 56 Å², with an electrode strained by up to 5%. It has doubts on a distorted electrode and spin. ", "r²SCAN+rVV10": 3.59, "PBEsol": 3.1, "LDA": 3.22, "RPBE": 3.17}, {"member": "N-ended WN(0001)", "note": "Its cell has 56 Å², with an electrode strained by up to 6%. It has doubts on a distorted electrode.", "r²SCAN+rVV10": 4.77, "PBEsol": 4.1, "LDA": 4.21, "RPBE": 4.2, "TASK": 5.79}, {"member": "Nb-ended NbN(111)", "note": "Its cell has 56 Å², with an electrode strained by up to 3%. The film is reconstructed at the face that the polarisation points towards, which can move a barrier by several tenths of an eV. It has doubts on a distorted electrode. ", "r²SCAN+rVV10": 2.46, "PBEsol": 2.07, "LDA": 2.15, "RPBE": 2.13, "TASK": 3.13}, {"member": "Pt(111)", "note": "Its cell has 56 Å², with an electrode strained by up to 4%. It has doubts on a distorted electrode.", "r²SCAN+rVV10": 3.79, "PBEsol": 3.29, "LDA": 3.38, "RPBE": 3.36, "TASK": 4.68}, {"member": "Rh(111)", "note": "Its cell has 56 Å², with an electrode strained by up to 0%.", "r²SCAN+rVV10": 2.82, "PBEsol": 2.39, "LDA": 2.47, "RPBE": 2.45, "TASK": 3.58}, {"member": "Ru(0001)", "note": "Its cell has 56 Å², with an electrode strained by up to 1%. ", "r²SCAN+rVV10": 3.56, "PBEsol": 3.08, "LDA": 3.16, "RPBE": 3.15, "TASK": 4.36}, {"member": "Si-ended CoSi₂(111)", "note": "Its cell has 56 Å², with an electrode strained by up to 7%. It has doubts on a distorted electrode.", "r²SCAN+rVV10": 3.03, "PBEsol": 2.54, "LDA": 2.6, "RPBE": 2.64}, {"member": "Si-ended NiSi₂(111)", "note": "Its cell has 56 Å², with an electrode strained by up to 6%. It has doubts on a distorted electrode.", "r²SCAN+rVV10": 2.82, "PBEsol": 2.37, "LDA": 2.43, "RPBE": 2.47}, {"member": "Ta(111)", "note": "Its cell has 56 Å², with an electrode strained by up to 1%. It has doubts on a distorted electrode. ", "r²SCAN+rVV10": 1.92, "PBEsol": 1.57, "LDA": 1.65, "RPBE": 1.62, "TASK": 2.57}, {"member": "Ta-ended TaN(111)", "note": "Its cell has 56 Å², with an electrode strained by up to 2%. The film is reconstructed at the face that the polarisation points towards, which can move a barrier by several tenths of an eV. ", "r²SCAN+rVV10": 2.27, "PBEsol": 1.9, "LDA": 1.98, "RPBE": 1.95, "TASK": 2.94}, {"member": "Ti-ended TiN(111)", "note": "Its cell has 56 Å², with an electrode strained by up to 2%. The film is reconstructed at the face that the polarisation points towards, which can move a barrier by several tenths of an eV. ", "r²SCAN+rVV10": 2.3, "PBEsol": 1.93, "LDA": 2.02, "RPBE": 1.99, "TASK": 2.96}, {"member": "V-ended VN(111)", "note": "Its cell has 56 Å², with an electrode strained by up to 5%. The film is reconstructed at the face that the polarisation points towards, which can move a barrier by several tenths of an eV. It has doubts on spin. ", "r²SCAN+rVV10": 2.44, "PBEsol": 2.05, "LDA": 2.13, "RPBE": 2.11}, {"member": "W(111)", "note": "Its cell has 56 Å², with an electrode strained by up to 4%. The film is reconstructed at the face that the polarisation points towards, which can move a barrier by several tenths of an eV.", "r²SCAN+rVV10": 2.28, "PBEsol": 1.92, "LDA": 2.0, "RPBE": 1.98, "TASK": 2.98}, {"member": "W-ended WN(0001)", "note": "Its cell has 56 Å², with an electrode strained by up to 6%. ", "r²SCAN+rVV10": 2.51, "PBEsol": 2.12, "LDA": 2.2, "RPBE": 2.19, "TASK": 3.21}, {"member": "WSi₂(110)", "note": "Its cell has 56 Å², with an electrode strained by up to 3%. ", "r²SCAN+rVV10": 2.55, "PBEsol": 2.12, "LDA": 2.18, "RPBE": 2.2, "TASK": 3.3}], "agreement": {"margin": 0.05, "all methods": {"on_each_member's_sign": {"agree": 24, "disagree": 0}, "on_each_pair's_order": {"agree": 248, "disagree": 0, "too_close_to_tell": 28}}, "PBEsol against r²SCAN+rVV10": {"on_each_member's_sign": {"agree": 24, "disagree": 0}, "on_each_pair's_order": {"agree": 253, "disagree": 0, "too_close_to_tell": 23}, "mean_difference": -0.439, "mean_absolute_difference_as_percent_of_the_mean_size": 15.1, "mean_absolute_difference_in_changes_between_members_as_percent_of_their_mean_size": 10.2}, "LDA against r²SCAN+rVV10": {"on_each_member's_sign": {"agree": 24, "disagree": 0}, "on_each_pair's_order": {"agree": 252, "disagree": 0, "too_close_to_tell": 24}, "mean_difference": -0.356, "mean_absolute_difference_as_percent_of_the_mean_size": 12.3, "mean_absolute_difference_in_changes_between_members_as_percent_of_their_mean_size": 9.3}, "RPBE against r²SCAN+rVV10": {"on_each_member's_sign": {"agree": 24, "disagree": 0}, "on_each_pair's_order": {"agree": 253, "disagree": 0, "too_close_to_tell": 23}, "mean_difference": -0.37, "mean_absolute_difference_as_percent_of_the_mean_size": 12.8, "mean_absolute_difference_in_changes_between_members_as_percent_of_their_mean_size": 9.2}, "TASK against r²SCAN+rVV10": {"on_each_member's_sign": {"agree": 19, "disagree": 0}, "on_each_pair's_order": {"agree": 157, "disagree": 0, "too_close_to_tell": 14}, "mean_difference": 0.766, "mean_absolute_difference_as_percent_of_the_mean_size": 26.6, "mean_absolute_difference_in_changes_between_members_as_percent_of_their_mean_size": 14.4}}}, {"quantity": "the electron barrier at the top electrode, with the polarisation pointing away from it, with HSE06's band edges, in eV", "methods_and_checks": ["Each is a shorted, periodic stack at 0 K, relaxed in r²SCAN+rVV10 in VASP from one domain, with interfaces that the learned potential PET-MAD proposed. The other methods are single points on that structure. The electrodes are strained onto the film, by amounts and in cells that can differ between members. An alloy is one ordered arrangement. A stack with an electrode of pure Fe, Co or Ni has collinear spin, and any other has no spin, even if it's magnetic. A barrier is the distance from the Fermi level to the film's band edge, extrapolated to its outermost cations along the straight line of the electrostatic potential at its middle's atoms, whose slope is the field. In a polar (001) fluorite that line is fitted with a tail from each face, which falls to 31% a plane, so its field is the one that the middle would have without the faces' distortions. The values with HSE06's edges are r²SCAN+rVV10's, moved by HSE06's shift of the edge in the film's bulk, so for one bulk their changes are r²SCAN+rVV10's own. These ideal interfaces miss our marks against measured ones, which are rough, oxidised and full of defects. Our 52 barriers with HSE06's edges are a mean of 0.6 eV (28%) off, counting three that we couldn't calculate as wholly wrong, and their changes between electrodes 0.47 eV (94%), with 71% of signs right. In GaN the Fermi level always came out too near the valence band, by up to 1.2 eV. In our own tests, HSE06 in the whole stack differed from its edges alone by a mean of 0.15 eV, and by up to 0.7 (25%). An electrode twice as thick moved two stacks' barriers by up to 0.07 eV (3%), and Quantum ESPRESSO matched VASP's PBEsol barriers to a mean of 0.01 eV (under 1%). Faces of nearly the same energy can have very different barriers, and the search can miss a lower one. Between HfO₂, Hf₀.₅Zr₀.₅O₂ and ZrO₂ on one electrode, beyond the usual shift between those films, 30% of the barriers differed by over 0.25 eV (14% of their mean), and the worst by 2.5 eV, which can reverse the change on switching. So such a difference may come from the face that was found, and not from the film or electrode."], "members": [{"member": "Al(111)", "note": "Its cell has 56 Å², with an electrode strained by up to 5%. It has doubts on a distorted electrode.", "HSE06's edges on r²SCAN+rVV10's line-up": 2.8}, {"member": "Cu(111)", "note": "Its cell has 56 Å², with an electrode strained by up to 6%.", "HSE06's edges on r²SCAN+rVV10's line-up": 3.82}, {"member": "Ir(111)", "note": "Its cell has 56 Å², with an electrode strained by up to 2%.", "HSE06's edges on r²SCAN+rVV10's line-up": 3.69}, {"member": "Mo(111)", "note": "Its cell has 56 Å², with an electrode strained by up to 4%. The film is reconstructed at the face that the polarisation points towards, which can move a barrier by several tenths of an eV.", "HSE06's edges on r²SCAN+rVV10's line-up": 3.32}, {"member": "Mo-ended MoN(0001)", "note": "Its cell has 56 Å², with an electrode strained by up to 6%. The film is reconstructed at the face that the polarisation points towards, which can move a barrier by several tenths of an eV. ", "HSE06's edges on r²SCAN+rVV10's line-up": 2.49}, {"member": "MoSi₂(110)", "note": "Its cell has 56 Å², with an electrode strained by up to 3%. It has doubts on a distorted electrode.", "HSE06's edges on r²SCAN+rVV10's line-up": 3.02}, {"member": "N-ended MoN(0001)", "note": "Its cell has 56 Å², with an electrode strained by up to 6%. It has doubts on a distorted electrode and spin.", "HSE06's edges on r²SCAN+rVV10's line-up": 4.54}, {"member": "N-ended TaN(111)", "note": "Its cell has 56 Å², with an electrode strained by up to 2%. It has doubts on a distorted electrode. ", "HSE06's edges on r²SCAN+rVV10's line-up": 3.37}, {"member": "N-ended TiN(111)", "note": "Its cell has 56 Å², with an electrode strained by up to 2%. It has doubts on a distorted electrode. ", "HSE06's edges on r²SCAN+rVV10's line-up": 3.73}, {"member": "N-ended VN(111)", "note": "Its cell has 56 Å², with an electrode strained by up to 5%. It has doubts on a distorted electrode and spin. ", "HSE06's edges on r²SCAN+rVV10's line-up": 3.89}, {"member": "N-ended WN(0001)", "note": "Its cell has 56 Å², with an electrode strained by up to 6%. It has doubts on a distorted electrode.", "HSE06's edges on r²SCAN+rVV10's line-up": 4.37}, {"member": "Nb-ended NbN(111)", "note": "Its cell has 56 Å², with an electrode strained by up to 3%. The film is reconstructed at the face that the polarisation points towards, which can move a barrier by several tenths of an eV. It has doubts on a distorted electrode. ", "HSE06's edges on r²SCAN+rVV10's line-up": 2.14}, {"member": "Pt(111)", "note": "Its cell has 56 Å², with an electrode strained by up to 4%. It has doubts on a distorted electrode.", "HSE06's edges on r²SCAN+rVV10's line-up": 3.96}, {"member": "Rh(111)", "note": "Its cell has 56 Å², with an electrode strained by up to 0%.", "HSE06's edges on r²SCAN+rVV10's line-up": 3.85}, {"member": "Ru(0001)", "note": "Its cell has 56 Å², with an electrode strained by up to 1%. "}, {"member": "Si-ended CoSi₂(111)", "note": "Its cell has 56 Å², with an electrode strained by up to 7%. It has doubts on a distorted electrode.", "HSE06's edges on r²SCAN+rVV10's line-up": 2.86}, {"member": "Si-ended NiSi₂(111)", "note": "Its cell has 56 Å², with an electrode strained by up to 6%. It has doubts on a distorted electrode.", "HSE06's edges on r²SCAN+rVV10's line-up": 2.23}, {"member": "Ta(111)", "note": "Its cell has 56 Å², with an electrode strained by up to 1%. It has doubts on a distorted electrode. ", "HSE06's edges on r²SCAN+rVV10's line-up": 2.4}, {"member": "Ta-ended TaN(111)", "note": "Its cell has 56 Å², with an electrode strained by up to 2%. The film is reconstructed at the face that the polarisation points towards, which can move a barrier by several tenths of an eV. ", "HSE06's edges on r²SCAN+rVV10's line-up": 2.3}, {"member": "Ti-ended TiN(111)", "note": "Its cell has 56 Å², with an electrode strained by up to 2%. The film is reconstructed at the face that the polarisation points towards, which can move a barrier by several tenths of an eV. ", "HSE06's edges on r²SCAN+rVV10's line-up": 1.92}, {"member": "V-ended VN(111)", "note": "Its cell has 56 Å², with an electrode strained by up to 5%. The film is reconstructed at the face that the polarisation points towards, which can move a barrier by several tenths of an eV. It has doubts on spin. ", "HSE06's edges on r²SCAN+rVV10's line-up": 2.28}, {"member": "W(111)", "note": "Its cell has 56 Å², with an electrode strained by up to 4%. The film is reconstructed at the face that the polarisation points towards, which can move a barrier by several tenths of an eV.", "HSE06's edges on r²SCAN+rVV10's line-up": 3.14}, {"member": "W-ended WN(0001)", "note": "Its cell has 56 Å², with an electrode strained by up to 6%. ", "HSE06's edges on r²SCAN+rVV10's line-up": 2.35}, {"member": "WSi₂(110)", "note": "Its cell has 56 Å², with an electrode strained by up to 3%. ", "HSE06's edges on r²SCAN+rVV10's line-up": 3.18}]}, {"quantity": "the electron barrier at the top electrode, with the polarisation pointing away from it, in eV", "methods_and_checks": ["Each is a shorted, periodic stack at 0 K, relaxed in r²SCAN+rVV10 in VASP from one domain, with interfaces that the learned potential PET-MAD proposed. The other methods are single points on that structure. The electrodes are strained onto the film, by amounts and in cells that can differ between members. An alloy is one ordered arrangement. A stack with an electrode of pure Fe, Co or Ni has collinear spin, and any other has no spin, even if it's magnetic. A barrier is the distance from the Fermi level to the film's band edge, extrapolated to its outermost cations along the straight line of the electrostatic potential at its middle's atoms, whose slope is the field. In a polar (001) fluorite that line is fitted with a tail from each face, which falls to 31% a plane, so its field is the one that the middle would have without the faces' distortions. These ideal interfaces miss our marks against measured ones, which are rough, oxidised and full of defects. Our 52 barriers with HSE06's edges are a mean of 0.6 eV (28%) off, counting three that we couldn't calculate as wholly wrong, and their changes between electrodes 0.47 eV (94%), with 71% of signs right. In GaN the Fermi level always came out too near the valence band, by up to 1.2 eV. In our own tests, HSE06 in the whole stack differed from its edges alone by a mean of 0.15 eV, and by up to 0.7 (25%). An electrode twice as thick moved two stacks' barriers by up to 0.07 eV (3%), and Quantum ESPRESSO matched VASP's PBEsol barriers to a mean of 0.01 eV (under 1%). Faces of nearly the same energy can have very different barriers, and the search can miss a lower one. Between HfO₂, Hf₀.₅Zr₀.₅O₂ and ZrO₂ on one electrode, beyond the usual shift between those films, 30% of the barriers differed by over 0.25 eV (14% of their mean), and the worst by 2.5 eV, which can reverse the change on switching. So such a difference may come from the face that was found, and not from the film or electrode."], "members": [{"member": "Al(111)", "note": "Its cell has 56 Å², with an electrode strained by up to 5%. It has doubts on a distorted electrode.", "PBEsol": 2.25, "LDA": 2.33, "RPBE": 2.34, "TASK": 3.39}, {"member": "Cu(111)", "note": "Its cell has 56 Å², with an electrode strained by up to 6%.", "r²SCAN+rVV10": 3.7, "PBEsol": 3.19, "LDA": 3.31, "RPBE": 3.25}, {"member": "Ir(111)", "note": "Its cell has 56 Å², with an electrode strained by up to 2%.", "LDA": 3.14, "RPBE": 3.11, "TASK": 4.43}, {"member": "Mo(111)", "note": "Its cell has 56 Å², with an electrode strained by up to 4%. The film is reconstructed at the face that the polarisation points towards, which can move a barrier by several tenths of an eV.", "r²SCAN+rVV10": 3.2, "PBEsol": 2.71, "LDA": 2.8, "RPBE": 2.79, "TASK": 3.99}, {"member": "Mo-ended MoN(0001)", "note": "Its cell has 56 Å², with an electrode strained by up to 6%. The film is reconstructed at the face that the polarisation points towards, which can move a barrier by several tenths of an eV. ", "r²SCAN+rVV10": 2.37, "PBEsol": 1.97, "LDA": 2.05, "RPBE": 2.02, "TASK": 3.06}, {"member": "MoSi₂(110)", "note": "Its cell has 56 Å², with an electrode strained by up to 3%. It has doubts on a distorted electrode.", "r²SCAN+rVV10": 2.9, "PBEsol": 2.42, "LDA": 2.51, "RPBE": 2.51, "TASK": 3.67}, {"member": "N-ended MoN(0001)", "note": "Its cell has 56 Å², with an electrode strained by up to 6%. It has doubts on a distorted electrode and spin.", "r²SCAN+rVV10": 4.42, "PBEsol": 3.8, "LDA": 3.92, "RPBE": 3.89, "TASK": 5.37}, {"member": "N-ended TaN(111)", "note": "Its cell has 56 Å², with an electrode strained by up to 2%. It has doubts on a distorted electrode. ", "r²SCAN+rVV10": 3.25, "PBEsol": 2.84, "LDA": 2.97, "RPBE": 2.89, "TASK": 3.98}, {"member": "N-ended TiN(111)", "note": "Its cell has 56 Å², with an electrode strained by up to 2%. It has doubts on a distorted electrode. ", "r²SCAN+rVV10": 3.61, "PBEsol": 3.18, "LDA": 3.31, "RPBE": 3.25, "TASK": 4.4}, {"member": "N-ended VN(111)", "note": "Its cell has 56 Å², with an electrode strained by up to 5%. It has doubts on a distorted electrode and spin. ", "r²SCAN+rVV10": 3.77, "PBEsol": 3.29, "LDA": 3.41, "RPBE": 3.37}, {"member": "N-ended WN(0001)", "note": "Its cell has 56 Å², with an electrode strained by up to 6%. It has doubts on a distorted electrode.", "r²SCAN+rVV10": 4.25, "PBEsol": 3.65, "LDA": 3.77, "RPBE": 3.75, "TASK": 5.19}, {"member": "Nb-ended NbN(111)", "note": "Its cell has 56 Å², with an electrode strained by up to 3%. The film is reconstructed at the face that the polarisation points towards, which can move a barrier by several tenths of an eV. It has doubts on a distorted electrode. ", "r²SCAN+rVV10": 2.02, "PBEsol": 1.68, "LDA": 1.76, "RPBE": 1.72, "TASK": 2.66}, {"member": "Pt(111)", "note": "Its cell has 56 Å², with an electrode strained by up to 4%. It has doubts on a distorted electrode.", "r²SCAN+rVV10": 3.84, "PBEsol": 3.33, "LDA": 3.44, "RPBE": 3.39, "TASK": 4.72}, {"member": "Rh(111)", "note": "Its cell has 56 Å², with an electrode strained by up to 0%.", "r²SCAN+rVV10": 3.73, "PBEsol": 3.19, "LDA": 3.29, "RPBE": 3.27, "TASK": 4.58}, {"member": "Ru(0001)", "note": "Its cell has 56 Å², with an electrode strained by up to 1%. ", "r²SCAN+rVV10": 2.92, "PBEsol": 2.45, "LDA": 2.55, "RPBE": 2.52, "TASK": 3.68}, {"member": "Si-ended CoSi₂(111)", "note": "Its cell has 56 Å², with an electrode strained by up to 7%. It has doubts on a distorted electrode.", "r²SCAN+rVV10": 2.75, "PBEsol": 2.3, "LDA": 2.38, "RPBE": 2.37}, {"member": "Si-ended NiSi₂(111)", "note": "Its cell has 56 Å², with an electrode strained by up to 6%. It has doubts on a distorted electrode.", "r²SCAN+rVV10": 2.11, "PBEsol": 1.75, "LDA": 1.84, "RPBE": 1.83}, {"member": "Ta(111)", "note": "Its cell has 56 Å², with an electrode strained by up to 1%. It has doubts on a distorted electrode. ", "r²SCAN+rVV10": 2.29, "PBEsol": 1.92, "LDA": 2.01, "RPBE": 1.96, "TASK": 2.94}, {"member": "Ta-ended TaN(111)", "note": "Its cell has 56 Å², with an electrode strained by up to 2%. The film is reconstructed at the face that the polarisation points towards, which can move a barrier by several tenths of an eV. ", "r²SCAN+rVV10": 2.18, "PBEsol": 1.81, "LDA": 1.91, "RPBE": 1.85, "TASK": 2.85}, {"member": "Ti-ended TiN(111)", "note": "Its cell has 56 Å², with an electrode strained by up to 2%. The film is reconstructed at the face that the polarisation points towards, which can move a barrier by several tenths of an eV. ", "r²SCAN+rVV10": 1.8, "PBEsol": 1.53, "LDA": 1.64, "RPBE": 1.56, "TASK": 2.36}, {"member": "V-ended VN(111)", "note": "Its cell has 56 Å², with an electrode strained by up to 5%. The film is reconstructed at the face that the polarisation points towards, which can move a barrier by several tenths of an eV. It has doubts on spin. ", "r²SCAN+rVV10": 2.16, "PBEsol": 1.84, "LDA": 1.95, "RPBE": 1.88}, {"member": "W(111)", "note": "Its cell has 56 Å², with an electrode strained by up to 4%. The film is reconstructed at the face that the polarisation points towards, which can move a barrier by several tenths of an eV.", "r²SCAN+rVV10": 3.02, "PBEsol": 2.54, "LDA": 2.63, "RPBE": 2.61, "TASK": 3.81}, {"member": "W-ended WN(0001)", "note": "Its cell has 56 Å², with an electrode strained by up to 6%. ", "r²SCAN+rVV10": 2.23, "PBEsol": 1.84, "LDA": 1.93, "RPBE": 1.88, "TASK": 2.92}, {"member": "WSi₂(110)", "note": "Its cell has 56 Å², with an electrode strained by up to 3%. ", "r²SCAN+rVV10": 3.06, "PBEsol": 2.57, "LDA": 2.67, "RPBE": 2.66, "TASK": 3.87}]}, {"quantity": "the upward polarisation in the film's middle, as a share of the bulk's at the same strain, after relaxing from the upward state", "methods_and_checks": ["Each is a shorted, periodic stack at 0 K, relaxed in r²SCAN+rVV10 in VASP from one domain, with interfaces that the learned potential PET-MAD proposed. The other methods are single points on that structure. The electrodes are strained onto the film, by amounts and in cells that can differ between members. An alloy is one ordered arrangement. A stack with an electrode of pure Fe, Co or Ni has collinear spin, and any other has no spin, even if it's magnetic. The barriers' changes on switching also miss our mark. Eight are a mean of 0.7 eV (130%) from measured ones, which is worse than guessing no change. SrRuO₃'s screening length on BaTiO₃ is 2.1 and 3.4 times two measured ones. An electrode twice as thick moved two stacks' changes by 0.05 eV (14 and 10%). Faces of nearly the same energy can have very different barriers, and the search can miss a lower one. Between HfO₂, Hf₀.₅Zr₀.₅O₂ and ZrO₂ on one electrode, beyond the usual shift between those films, 30% of the barriers differed by over 0.25 eV (14% of their mean), and the worst by 2.5 eV, which can reverse the change on switching. So such a difference may come from the face that was found, and not from the film or electrode."], "members": [{"member": "Al(111)", "note": "Its cell has 56 Å², with an electrode strained by up to 5%. It has doubts on a distorted electrode."}, {"member": "Cu(111)", "note": "Its cell has 56 Å², with an electrode strained by up to 6%.", "r²SCAN+rVV10": 0.99}, {"member": "Ir(111)", "note": "Its cell has 56 Å², with an electrode strained by up to 2%.", "r²SCAN+rVV10": 0.99}, {"member": "Mo(111)", "note": "Its cell has 56 Å², with an electrode strained by up to 4%. The film is reconstructed at the face that the polarisation points towards, which can move a barrier by several tenths of an eV.", "r²SCAN+rVV10": 0.99}, {"member": "Mo-ended MoN(0001)", "note": "Its cell has 56 Å², with an electrode strained by up to 6%. The film is reconstructed at the face that the polarisation points towards, which can move a barrier by several tenths of an eV. ", "r²SCAN+rVV10": 1.01}, {"member": "MoSi₂(110)", "note": "Its cell has 56 Å², with an electrode strained by up to 3%. It has doubts on a distorted electrode."}, {"member": "N-ended MoN(0001)", "note": "Its cell has 56 Å², with an electrode strained by up to 6%. It has doubts on a distorted electrode and spin.", "r²SCAN+rVV10": 0.97}, {"member": "N-ended NbN(111)", "note": "Its cell has 56 Å², with an electrode strained by up to 3%. Polarised upwards: Its middle is no longer one crystal: its layers differ, or its cells side by side do, as in domains. So no barrier or polarisation is given. The film is reconstructed at the face that the polarisation points towards, which can move a barrier by several tenths of an eV. It has doubts on a distorted electrode. "}, {"member": "N-ended TaN(111)", "note": "Its cell has 56 Å², with an electrode strained by up to 2%. It has doubts on a distorted electrode. ", "r²SCAN+rVV10": 1.02}, {"member": "N-ended TiN(111)", "note": "Its cell has 56 Å², with an electrode strained by up to 2%. It has doubts on a distorted electrode. "}, {"member": "N-ended VN(111)", "note": "Its cell has 56 Å², with an electrode strained by up to 5%. It has doubts on a distorted electrode and spin. "}, {"member": "N-ended WN(0001)", "note": "Its cell has 56 Å², with an electrode strained by up to 6%. It has doubts on a distorted electrode.", "r²SCAN+rVV10": 1.01}, {"member": "Nb-ended NbN(111)", "note": "Its cell has 56 Å², with an electrode strained by up to 3%. The film is reconstructed at the face that the polarisation points towards, which can move a barrier by several tenths of an eV. It has doubts on a distorted electrode. ", "r²SCAN+rVV10": 1.01}, {"member": "Pt(111)", "note": "Its cell has 56 Å², with an electrode strained by up to 4%. It has doubts on a distorted electrode."}, {"member": "Rh(111)", "note": "Its cell has 56 Å², with an electrode strained by up to 0%.", "r²SCAN+rVV10": 0.98}, {"member": "Ru(0001)", "note": "Its cell has 56 Å², with an electrode strained by up to 1%. ", "r²SCAN+rVV10": 1.02}, {"member": "Si-ended CoSi₂(111)", "note": "Its cell has 56 Å², with an electrode strained by up to 7%. It has doubts on a distorted electrode.", "r²SCAN+rVV10": 1.01}, {"member": "Si-ended NiSi₂(111)", "note": "Its cell has 56 Å², with an electrode strained by up to 6%. It has doubts on a distorted electrode.", "r²SCAN+rVV10": 1.02}, {"member": "Ta(111)", "note": "Its cell has 56 Å², with an electrode strained by up to 1%. It has doubts on a distorted electrode. "}, {"member": "Ta-ended TaN(111)", "note": "Its cell has 56 Å², with an electrode strained by up to 2%. The film is reconstructed at the face that the polarisation points towards, which can move a barrier by several tenths of an eV. ", "r²SCAN+rVV10": 1.01}, {"member": "Ti(0001)", "note": "Its cell has 56 Å², with an electrode strained by up to 4%. Polarised upwards: Its middle is no longer one crystal: its layers differ, or its cells side by side do, as in domains. So no barrier or polarisation is given. The film is reconstructed at the face that the polarisation points towards, which can move a barrier by several tenths of an eV. It has doubts on a distorted electrode. "}, {"member": "Ti-ended TiN(111)", "note": "Its cell has 56 Å², with an electrode strained by up to 2%. The film is reconstructed at the face that the polarisation points towards, which can move a barrier by several tenths of an eV. ", "r²SCAN+rVV10": 1.02}, {"member": "V-ended VN(111)", "note": "Its cell has 56 Å², with an electrode strained by up to 5%. The film is reconstructed at the face that the polarisation points towards, which can move a barrier by several tenths of an eV. It has doubts on spin. ", "r²SCAN+rVV10": 1.01}, {"member": "W(111)", "note": "Its cell has 56 Å², with an electrode strained by up to 4%. The film is reconstructed at the face that the polarisation points towards, which can move a barrier by several tenths of an eV.", "r²SCAN+rVV10": 0.99}, {"member": "W-ended WN(0001)", "note": "Its cell has 56 Å², with an electrode strained by up to 6%. ", "r²SCAN+rVV10": 1.01}, {"member": "WSi₂(110)", "note": "Its cell has 56 Å², with an electrode strained by up to 3%. ", "r²SCAN+rVV10": 0.99}]}, {"quantity": "the top electrode's electron barrier with the polarisation pointing away from it, less that with it pointing towards it, in eV", "methods_and_checks": ["Each is a shorted, periodic stack at 0 K, relaxed in r²SCAN+rVV10 in VASP from one domain, with interfaces that the learned potential PET-MAD proposed. The other methods are single points on that structure. The electrodes are strained onto the film, by amounts and in cells that can differ between members. An alloy is one ordered arrangement. A stack with an electrode of pure Fe, Co or Ni has collinear spin, and any other has no spin, even if it's magnetic. A barrier is the distance from the Fermi level to the film's band edge, extrapolated to its outermost cations along the straight line of the electrostatic potential at its middle's atoms, whose slope is the field. In a polar (001) fluorite that line is fitted with a tail from each face, which falls to 31% a plane, so its field is the one that the middle would have without the faces' distortions. A cubic electrode on a perovskite starts from one registry in both polarities, and otherwise each polarity has its own lowest interfaces. A change in their bonding can outweigh the imperfect screening, and reverse the sign. The barriers' changes on switching also miss our mark. Eight are a mean of 0.7 eV (130%) from measured ones, which is worse than guessing no change. SrRuO₃'s screening length on BaTiO₃ is 2.1 and 3.4 times two measured ones. An electrode twice as thick moved two stacks' changes by 0.05 eV (14 and 10%). Faces of nearly the same energy can have very different barriers, and the search can miss a lower one. Between HfO₂, Hf₀.₅Zr₀.₅O₂ and ZrO₂ on one electrode, beyond the usual shift between those films, 30% of the barriers differed by over 0.25 eV (14% of their mean), and the worst by 2.5 eV, which can reverse the change on switching. So such a difference may come from the face that was found, and not from the film or electrode."], "members": [{"member": "Al(111)", "note": "Its cell has 56 Å², with an electrode strained by up to 5%. It has doubts on a distorted electrode.", "r²SCAN+rVV10": -0.04, "PBEsol": -0.03, "LDA": -0.02, "RPBE": -0.03, "TASK": -0.07}, {"member": "Cu(111)", "note": "Its cell has 56 Å², with an electrode strained by up to 6%.", "PBEsol": 0.57, "LDA": 0.6, "RPBE": 0.56}, {"member": "Ir(111)", "note": "Its cell has 56 Å², with an electrode strained by up to 2%.", "r²SCAN+rVV10": 0.7, "PBEsol": 0.6, "LDA": 0.64, "RPBE": 0.62, "TASK": 0.77}, {"member": "Mo(111)", "note": "Its cell has 56 Å², with an electrode strained by up to 4%. The film is reconstructed at the face that the polarisation points towards, which can move a barrier by several tenths of an eV.", "r²SCAN+rVV10": 0.82, "PBEsol": 0.7, "LDA": 0.72, "RPBE": 0.72, "TASK": 0.9}, {"member": "Mo-ended MoN(0001)", "note": "Its cell has 56 Å², with an electrode strained by up to 6%. The film is reconstructed at the face that the polarisation points towards, which can move a barrier by several tenths of an eV. ", "r²SCAN+rVV10": -0.18, "PBEsol": -0.18, "LDA": -0.17, "RPBE": -0.19, "TASK": -0.19}, {"member": "MoSi₂(110)", "note": "Its cell has 56 Å², with an electrode strained by up to 3%. It has doubts on a distorted electrode.", "r²SCAN+rVV10": 0.38, "PBEsol": 0.32, "LDA": 0.35, "RPBE": 0.33, "TASK": 0.42}, {"member": "N-ended MoN(0001)", "note": "Its cell has 56 Å², with an electrode strained by up to 6%. It has doubts on a distorted electrode and spin.", "r²SCAN+rVV10": 1.52, "PBEsol": 1.36, "LDA": 1.37, "RPBE": 1.39, "TASK": 1.58}, {"member": "N-ended TaN(111)", "note": "Its cell has 56 Å², with an electrode strained by up to 2%. It has doubts on a distorted electrode. ", "r²SCAN+rVV10": -0.72, "PBEsol": -0.6, "LDA": -0.58, "TASK": -0.91}, {"member": "N-ended TiN(111)", "note": "Its cell has 56 Å², with an electrode strained by up to 2%. It has doubts on a distorted electrode. ", "r²SCAN+rVV10": 0.03, "PBEsol": 0.04, "LDA": 0.05, "RPBE": 0.06, "TASK": -0.03}, {"member": "N-ended VN(111)", "note": "Its cell has 56 Å², with an electrode strained by up to 5%. It has doubts on a distorted electrode and spin. ", "r²SCAN+rVV10": 0.17, "PBEsol": 0.19, "LDA": 0.19, "RPBE": 0.19}, {"member": "N-ended WN(0001)", "note": "Its cell has 56 Å², with an electrode strained by up to 6%. It has doubts on a distorted electrode."}, {"member": "Nb-ended NbN(111)", "note": "Its cell has 56 Å², with an electrode strained by up to 3%. The film is reconstructed at the face that the polarisation points towards, which can move a barrier by several tenths of an eV. It has doubts on a distorted electrode. ", "PBEsol": -0.39, "LDA": -0.39, "RPBE": -0.41, "TASK": -0.47}, {"member": "Pt(111)", "note": "Its cell has 56 Å², with an electrode strained by up to 4%. It has doubts on a distorted electrode.", "r²SCAN+rVV10": 0.05, "PBEsol": 0.04, "LDA": 0.06, "RPBE": 0.03, "TASK": 0.04}, {"member": "Rh(111)", "note": "Its cell has 56 Å², with an electrode strained by up to 0%.", "r²SCAN+rVV10": 0.91, "PBEsol": 0.8, "LDA": 0.82, "RPBE": 0.82, "TASK": 0.99}, {"member": "Ru(0001)", "note": "Its cell has 56 Å², with an electrode strained by up to 1%. ", "r²SCAN+rVV10": -0.65, "PBEsol": -0.63, "RPBE": -0.63, "TASK": -0.68}, {"member": "Si-ended CoSi₂(111)", "note": "Its cell has 56 Å², with an electrode strained by up to 7%. It has doubts on a distorted electrode.", "r²SCAN+rVV10": -0.28, "PBEsol": -0.24, "LDA": -0.22, "RPBE": -0.27}, {"member": "Si-ended NiSi₂(111)", "note": "Its cell has 56 Å², with an electrode strained by up to 6%. It has doubts on a distorted electrode.", "r²SCAN+rVV10": -0.71, "LDA": -0.59, "RPBE": -0.64}, {"member": "Ta(111)", "note": "Its cell has 56 Å², with an electrode strained by up to 1%. It has doubts on a distorted electrode. ", "r²SCAN+rVV10": 0.37, "PBEsol": 0.35, "LDA": 0.37, "RPBE": 0.34, "TASK": 0.37}, {"member": "Ta-ended TaN(111)", "note": "Its cell has 56 Å², with an electrode strained by up to 2%. The film is reconstructed at the face that the polarisation points towards, which can move a barrier by several tenths of an eV. ", "r²SCAN+rVV10": -0.09, "PBEsol": -0.09, "LDA": -0.07, "RPBE": -0.1, "TASK": -0.09}, {"member": "Ti-ended TiN(111)", "note": "Its cell has 56 Å², with an electrode strained by up to 2%. The film is reconstructed at the face that the polarisation points towards, which can move a barrier by several tenths of an eV. ", "r²SCAN+rVV10": -0.5, "PBEsol": -0.4, "LDA": -0.38, "RPBE": -0.43, "TASK": -0.6}, {"member": "V-ended VN(111)", "note": "Its cell has 56 Å², with an electrode strained by up to 5%. The film is reconstructed at the face that the polarisation points towards, which can move a barrier by several tenths of an eV. It has doubts on spin. ", "r²SCAN+rVV10": -0.28, "PBEsol": -0.21, "LDA": -0.18, "RPBE": -0.23}, {"member": "W(111)", "note": "Its cell has 56 Å², with an electrode strained by up to 4%. The film is reconstructed at the face that the polarisation points towards, which can move a barrier by several tenths of an eV.", "r²SCAN+rVV10": 0.74, "PBEsol": 0.62, "LDA": 0.64, "RPBE": 0.63, "TASK": 0.83}, {"member": "W-ended WN(0001)", "note": "Its cell has 56 Å², with an electrode strained by up to 6%. ", "r²SCAN+rVV10": -0.28, "PBEsol": -0.28, "LDA": -0.27, "RPBE": -0.3, "TASK": -0.29}, {"member": "WSi₂(110)", "note": "Its cell has 56 Å², with an electrode strained by up to 3%. ", "r²SCAN+rVV10": 0.51, "LDA": 0.48, "TASK": 0.57}]}, {"quantity": "the top electrode's effective screening length, in Å", "methods_and_checks": ["Each is a shorted, periodic stack at 0 K, relaxed in r²SCAN+rVV10 in VASP from one domain, with interfaces that the learned potential PET-MAD proposed. The other methods are single points on that structure. The electrodes are strained onto the film, by amounts and in cells that can differ between members. An alloy is one ordered arrangement. A stack with an electrode of pure Fe, Co or Ni has collinear spin, and any other has no spin, even if it's magnetic. A barrier is the distance from the Fermi level to the film's band edge, extrapolated to its outermost cations along the straight line of the electrostatic potential at its middle's atoms, whose slope is the field. In a polar (001) fluorite that line is fitted with a tail from each face, which falls to 31% a plane, so its field is the one that the middle would have without the faces' distortions. The effective screening length is ε₀ times the barrier's change on switching, over the displacement field's. A cubic electrode on a perovskite starts from one registry in both polarities, and otherwise each polarity has its own lowest interfaces. A change in their bonding can outweigh the imperfect screening, and reverse the sign. The barriers' changes on switching also miss our mark. Eight are a mean of 0.7 eV (130%) from measured ones, which is worse than guessing no change. SrRuO₃'s screening length on BaTiO₃ is 2.1 and 3.4 times two measured ones. An electrode twice as thick moved two stacks' changes by 0.05 eV (14 and 10%). Faces of nearly the same energy can have very different barriers, and the search can miss a lower one. Between HfO₂, Hf₀.₅Zr₀.₅O₂ and ZrO₂ on one electrode, beyond the usual shift between those films, 30% of the barriers differed by over 0.25 eV (14% of their mean), and the worst by 2.5 eV, which can reverse the change on switching. So such a difference may come from the face that was found, and not from the film or electrode."], "members": [{"member": "Al(111)", "note": "Its cell has 56 Å², with an electrode strained by up to 5%. It has doubts on a distorted electrode.", "r²SCAN+rVV10": -0.001}, {"member": "Cu(111)", "note": "Its cell has 56 Å², with an electrode strained by up to 6%.", "r²SCAN+rVV10": 0.02}, {"member": "Ir(111)", "note": "Its cell has 56 Å², with an electrode strained by up to 2%.", "r²SCAN+rVV10": 0.023}, {"member": "Mo(111)", "note": "Its cell has 56 Å², with an electrode strained by up to 4%. The film is reconstructed at the face that the polarisation points towards, which can move a barrier by several tenths of an eV.", "r²SCAN+rVV10": 0.027}, {"member": "Mo-ended MoN(0001)", "note": "Its cell has 56 Å², with an electrode strained by up to 6%. The film is reconstructed at the face that the polarisation points towards, which can move a barrier by several tenths of an eV. ", "r²SCAN+rVV10": -0.006}, {"member": "MoSi₂(110)", "note": "Its cell has 56 Å², with an electrode strained by up to 3%. It has doubts on a distorted electrode.", "r²SCAN+rVV10": 0.012}, {"member": "N-ended MoN(0001)", "note": "Its cell has 56 Å², with an electrode strained by up to 6%. It has doubts on a distorted electrode and spin.", "r²SCAN+rVV10": 0.052}, {"member": "N-ended TaN(111)", "note": "Its cell has 56 Å², with an electrode strained by up to 2%. It has doubts on a distorted electrode. ", "r²SCAN+rVV10": -0.022}, {"member": "N-ended TiN(111)", "note": "Its cell has 56 Å², with an electrode strained by up to 2%. It has doubts on a distorted electrode. ", "r²SCAN+rVV10": 0.001}, {"member": "N-ended VN(111)", "note": "Its cell has 56 Å², with an electrode strained by up to 5%. It has doubts on a distorted electrode and spin. ", "r²SCAN+rVV10": 0.006}, {"member": "N-ended WN(0001)", "note": "Its cell has 56 Å², with an electrode strained by up to 6%. It has doubts on a distorted electrode."}, {"member": "Nb-ended NbN(111)", "note": "Its cell has 56 Å², with an electrode strained by up to 3%. The film is reconstructed at the face that the polarisation points towards, which can move a barrier by several tenths of an eV. It has doubts on a distorted electrode. ", "r²SCAN+rVV10": -0.014}, {"member": "Pt(111)", "note": "Its cell has 56 Å², with an electrode strained by up to 4%. It has doubts on a distorted electrode.", "r²SCAN+rVV10": 0.001}, {"member": "Rh(111)", "note": "Its cell has 56 Å², with an electrode strained by up to 0%.", "r²SCAN+rVV10": 0.03}, {"member": "Ru(0001)", "note": "Its cell has 56 Å², with an electrode strained by up to 1%. ", "r²SCAN+rVV10": -0.02}, {"member": "Si-ended CoSi₂(111)", "note": "Its cell has 56 Å², with an electrode strained by up to 7%. It has doubts on a distorted electrode.", "r²SCAN+rVV10": -0.009}, {"member": "Si-ended NiSi₂(111)", "note": "Its cell has 56 Å², with an electrode strained by up to 6%. It has doubts on a distorted electrode.", "r²SCAN+rVV10": -0.022}, {"member": "Ta(111)", "note": "Its cell has 56 Å², with an electrode strained by up to 1%. It has doubts on a distorted electrode. ", "r²SCAN+rVV10": 0.012}, {"member": "Ta-ended TaN(111)", "note": "Its cell has 56 Å², with an electrode strained by up to 2%. The film is reconstructed at the face that the polarisation points towards, which can move a barrier by several tenths of an eV. ", "r²SCAN+rVV10": -0.003}, {"member": "Ti-ended TiN(111)", "note": "Its cell has 56 Å², with an electrode strained by up to 2%. The film is reconstructed at the face that the polarisation points towards, which can move a barrier by several tenths of an eV. "}, {"member": "V-ended VN(111)", "note": "Its cell has 56 Å², with an electrode strained by up to 5%. The film is reconstructed at the face that the polarisation points towards, which can move a barrier by several tenths of an eV. It has doubts on spin. ", "r²SCAN+rVV10": -0.009}, {"member": "W(111)", "note": "Its cell has 56 Å², with an electrode strained by up to 4%. The film is reconstructed at the face that the polarisation points towards, which can move a barrier by several tenths of an eV.", "r²SCAN+rVV10": 0.024}, {"member": "W-ended WN(0001)", "note": "Its cell has 56 Å², with an electrode strained by up to 6%. ", "r²SCAN+rVV10": -0.009}, {"member": "WSi₂(110)", "note": "Its cell has 56 Å², with an electrode strained by up to 3%. ", "r²SCAN+rVV10": 0.017}]}, {"quantity": "the field along the polarisation, in MV/cm", "methods_and_checks": ["Each is a shorted, periodic stack at 0 K, relaxed in r²SCAN+rVV10 in VASP from one domain, with interfaces that the learned potential PET-MAD proposed. The other methods are single points on that structure. The electrodes are strained onto the film, by amounts and in cells that can differ between members. An alloy is one ordered arrangement. A stack with an electrode of pure Fe, Co or Ni has collinear spin, and any other has no spin, even if it's magnetic. A barrier is the distance from the Fermi level to the film's band edge, extrapolated to its outermost cations along the straight line of the electrostatic potential at its middle's atoms, whose slope is the field. In a polar (001) fluorite that line is fitted with a tail from each face, which falls to 31% a plane, so its field is the one that the middle would have without the faces' distortions. A cubic electrode on a perovskite starts from one registry in both polarities, and otherwise each polarity has its own lowest interfaces. A change in their bonding can outweigh the imperfect screening, and reverse the sign. The barriers' changes on switching also miss our mark. Eight are a mean of 0.7 eV (130%) from measured ones, which is worse than guessing no change. SrRuO₃'s screening length on BaTiO₃ is 2.1 and 3.4 times two measured ones. An electrode twice as thick moved two stacks' changes by 0.05 eV (14 and 10%). Faces of nearly the same energy can have very different barriers, and the search can miss a lower one. Between HfO₂, Hf₀.₅Zr₀.₅O₂ and ZrO₂ on one electrode, beyond the usual shift between those films, 30% of the barriers differed by over 0.25 eV (14% of their mean), and the worst by 2.5 eV, which can reverse the change on switching. So such a difference may come from the face that was found, and not from the film or electrode."], "members": [{"member": "Al(111)", "note": "Its cell has 56 Å², with an electrode strained by up to 5%. It has doubts on a distorted electrode.", "r²SCAN+rVV10": 0.22, "PBEsol": 0.19, "LDA": 0.14, "RPBE": 0.2, "TASK": 0.42}, {"member": "Cu(111)", "note": "Its cell has 56 Å², with an electrode strained by up to 6%.", "r²SCAN+rVV10": -3.6, "PBEsol": -3.34, "LDA": -3.53, "RPBE": -3.3}, {"member": "Ir(111)", "note": "Its cell has 56 Å², with an electrode strained by up to 2%.", "r²SCAN+rVV10": -4.09, "PBEsol": -3.53, "LDA": -3.74, "RPBE": -3.62, "TASK": -4.51}, {"member": "Mo(111)", "note": "Its cell has 56 Å², with an electrode strained by up to 4%. The film is reconstructed at the face that the polarisation points towards, which can move a barrier by several tenths of an eV.", "r²SCAN+rVV10": -4.79, "PBEsol": -4.08, "LDA": -4.18, "RPBE": -4.19, "TASK": -5.28}, {"member": "Mo-ended MoN(0001)", "note": "Its cell has 56 Å², with an electrode strained by up to 6%. The film is reconstructed at the face that the polarisation points towards, which can move a barrier by several tenths of an eV. ", "r²SCAN+rVV10": 1.07, "PBEsol": 1.04, "LDA": 0.98, "RPBE": 1.12, "TASK": 1.09}, {"member": "MoSi₂(110)", "note": "Its cell has 56 Å², with an electrode strained by up to 3%. It has doubts on a distorted electrode.", "r²SCAN+rVV10": -2.21, "PBEsol": -1.87, "LDA": -2.05, "RPBE": -1.92, "TASK": -2.48}, {"member": "N-ended MoN(0001)", "note": "Its cell has 56 Å², with an electrode strained by up to 6%. It has doubts on a distorted electrode and spin.", "r²SCAN+rVV10": -8.87, "PBEsol": -7.94, "LDA": -7.99, "RPBE": -8.13, "TASK": -9.26}, {"member": "N-ended TaN(111)", "note": "Its cell has 56 Å², with an electrode strained by up to 2%. It has doubts on a distorted electrode. ", "r²SCAN+rVV10": 4.24, "PBEsol": 3.55, "LDA": 3.43, "RPBE": 3.61, "TASK": 5.34}, {"member": "N-ended TiN(111)", "note": "Its cell has 56 Å², with an electrode strained by up to 2%. It has doubts on a distorted electrode. ", "r²SCAN+rVV10": -0.16, "PBEsol": -0.23, "LDA": -0.3, "RPBE": -0.34, "TASK": 0.17}, {"member": "N-ended VN(111)", "note": "Its cell has 56 Å², with an electrode strained by up to 5%. It has doubts on a distorted electrode and spin. ", "r²SCAN+rVV10": -1.02, "PBEsol": -1.12, "LDA": -1.11, "RPBE": -1.15}, {"member": "N-ended WN(0001)", "note": "Its cell has 56 Å², with an electrode strained by up to 6%. It has doubts on a distorted electrode."}, {"member": "Nb-ended NbN(111)", "note": "Its cell has 56 Å², with an electrode strained by up to 3%. The film is reconstructed at the face that the polarisation points towards, which can move a barrier by several tenths of an eV. It has doubts on a distorted electrode. ", "r²SCAN+rVV10": 2.55, "PBEsol": 2.29, "LDA": 2.28, "RPBE": 2.39, "TASK": 2.71}, {"member": "Pt(111)", "note": "Its cell has 56 Å², with an electrode strained by up to 4%. It has doubts on a distorted electrode.", "r²SCAN+rVV10": -0.27, "PBEsol": -0.24, "LDA": -0.36, "RPBE": -0.19, "TASK": -0.21}, {"member": "Rh(111)", "note": "Its cell has 56 Å², with an electrode strained by up to 0%.", "r²SCAN+rVV10": -5.32, "PBEsol": -4.66, "LDA": -4.79, "RPBE": -4.78, "TASK": -5.8}, {"member": "Ru(0001)", "note": "Its cell has 56 Å², with an electrode strained by up to 1%. ", "r²SCAN+rVV10": 3.82, "PBEsol": 3.74, "LDA": 3.61, "RPBE": 3.73, "TASK": 4.01}, {"member": "Si-ended CoSi₂(111)", "note": "Its cell has 56 Å², with an electrode strained by up to 7%. It has doubts on a distorted electrode.", "r²SCAN+rVV10": 1.65, "PBEsol": 1.42, "LDA": 1.3, "RPBE": 1.58}, {"member": "Si-ended NiSi₂(111)", "note": "Its cell has 56 Å², with an electrode strained by up to 6%. It has doubts on a distorted electrode.", "r²SCAN+rVV10": 4.18, "PBEsol": 3.6, "LDA": 3.48, "RPBE": 3.77}, {"member": "Ta(111)", "note": "Its cell has 56 Å², with an electrode strained by up to 1%. It has doubts on a distorted electrode. ", "r²SCAN+rVV10": -2.16, "PBEsol": -2.02, "LDA": -2.14, "RPBE": -1.99, "TASK": -2.19}, {"member": "Ta-ended TaN(111)", "note": "Its cell has 56 Å², with an electrode strained by up to 2%. The film is reconstructed at the face that the polarisation points towards, which can move a barrier by several tenths of an eV. ", "PBEsol": 0.51, "LDA": 0.41, "RPBE": 0.57}, {"member": "Ti-ended TiN(111)", "note": "Its cell has 56 Å², with an electrode strained by up to 2%. The film is reconstructed at the face that the polarisation points towards, which can move a barrier by several tenths of an eV. ", "r²SCAN+rVV10": 2.92, "PBEsol": 2.34, "LDA": 2.19, "RPBE": 2.48, "TASK": 3.47}, {"member": "V-ended VN(111)", "note": "Its cell has 56 Å², with an electrode strained by up to 5%. The film is reconstructed at the face that the polarisation points towards, which can move a barrier by several tenths of an eV. It has doubts on spin. ", "r²SCAN+rVV10": 1.61, "PBEsol": 1.22, "LDA": 1.04, "RPBE": 1.36}, {"member": "W(111)", "note": "Its cell has 56 Å², with an electrode strained by up to 4%. The film is reconstructed at the face that the polarisation points towards, which can move a barrier by several tenths of an eV.", "r²SCAN+rVV10": -4.32, "PBEsol": -3.62, "LDA": -3.71, "RPBE": -3.68, "TASK": -4.85}, {"member": "W-ended WN(0001)", "note": "Its cell has 56 Å², with an electrode strained by up to 6%. ", "r²SCAN+rVV10": 1.66, "PBEsol": 1.65, "LDA": 1.61, "RPBE": 1.77, "TASK": 1.69}, {"member": "WSi₂(110)", "note": "Its cell has 56 Å², with an electrode strained by up to 3%. ", "r²SCAN+rVV10": -2.98, "PBEsol": -2.66, "LDA": -2.83, "RPBE": -2.66, "TASK": -3.33}]}]}